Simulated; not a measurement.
{"formula": "CsGd(SO4)2", "space_group": "P-3", "property": "refractive index and optical absorption", "method": {"name": "r²SCAN by independent particles, moved to HSE06's gap, without excitons, local fields, phonons or spin–orbit coupling", "program": "dft", "known_error": "We have no test on magnets, and in our tests on 54 other crystals with direct gaps over 1.2 eV, it missed the refractive index measured below the gap by 3% on average."}, "notes": ["In a magnet one shift for all transitions is crude, and those within an ion's own shell, which colour many such crystals, are missing. r²SCAN misplaces the f levels of Gd, so the transitions from or to them are unreliable.", "The onsets share the error of HSE06's gap. In our tests on 19 crystals other than halides to which it gave over 6 eV, HSE06 missed the measured gap, mostly an edge of absorption, by 0.65 eV on average, and was usually too narrow.", "The remaining notes are on the crystal's structure and ground state.", "The gap in r²SCAN is typically 20 to 30% too narrow, by our tests.", "r²SCAN can choose the wrong magnetic order, or give one to a crystal that really has none."], "caution": "The crystal's structure or ground state is in some doubt; see the notes after the results.", "structure": {"cell": {"a": 5.361, "c": 8.753}, "sites": [["Cs", "1a", 0, 0, 0], ["Gd", "1b", 0, 0, 0.5], ["S", "2d", "1/3", "2/3", 0.2812], ["O", "2d", "1/3", "2/3", 0.1156], ["O", "6g", 0.1145, 0.3798, 0.3415]], "relaxed_in": "r²SCAN", "starting_structure": "a guess, made by putting other elements into another crystal's structure, and relaxing or resizing it with learned potentials"}, "values": {"refractive_index_at_long_wavelengths": 1.52, "electronic_permittivity": 2.31, "refractive_index_at_589_nm": 1.53, "refractive_index_at_589_nm_by_polarisation": {"across c": 1.52, "along c": 1.54}, "birefringence_at_long_wavelengths": 0.013, "birefringence_at_589_nm": 0.013, "abbe_number": 88, "onset_of_direct_absorption_at_1_per_μm_eV": 7.47, "onset_above_band_gap_eV": 0.07, "onset_of_direct_absorption_at_10_per_μm_eV": 8.93, "direct_absorption_at_589_nm_per_μm": 0, "efficiency_of_an_ideal_solar_cell_0.5_μm_thick_by_direct_absorption_percent": 0.0}, "ground_state": {"method": "r²SCAN", "program": "dft", "energy_above_hull_meV_per_atom": 0, "magnetic_order": "ferromagnetic", "kind_of_order_is_decided_in_this_method": false}, "notes_on_the_results": {"notes": ["Every transition is moved up by 2.63 eV, which makes the least direct gap 7.39 eV, as in HSE06. That is also its band gap.", "The transition across r²SCAN's least direct gap, at Γ, is forbidden or nearly so: its Kane energy 2|p|²/m is under 0.01 eV. The first transition at that point whose mean Kane energy is 1 eV or more lies 1.43 eV higher.", "The polarisations' onsets lie close together: their spread, from where one reaches 1 per μm to where all do, is 0.01 eV.", "Up to 14 eV, the mean ε₂, smoothed by 0.1 eV, has peaks of 0.32 at 7.7 eV, 1.2 at 9.6 eV, 1.2 at 10.6 eV and 3.0 at 13.4 eV.", "The remaining notes are on the crystal's structure and ground state.", "The magnetic order is undecided, since the lowest states are too close to rank with confidence."]}, "run_times": {"this_property": ["HSE06 single point with band energies (12 atoms, 24 k-points, bands at 2 k-points, spin-polarised): 17 s on 16 vCPUs (AMD EPYC).", "r²SCAN single point with independent-particle optics (12 atoms, 192 k-points, 103 bands, k·p interpolation between the k-points, spin-polarised): 17 s on 16 vCPUs (AMD EPYC).", "r²SCAN single point with independent-particle optics (12 atoms, 192 k-points, 1 k-point for the optics, 39 empty bands, spin-polarised): 44 s on 16 vCPUs (Intel Xeon).", "Together these used 21 vCPU-minutes."]}}